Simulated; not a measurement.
{"formula": "YbAlO3", "space_group": "Pnma", "property": "orbital make-up of the electronic states", "method": {"name": "r²SCAN, with Löwdin's projections of the states", "program": "our DFT code", "known_error": "In our tests on 61 crystals, our DFT code and VASP agreed within 0.05 eV on a centre and 1 point on a share nine times in ten, but another choice of orbitals often changes a share by 10 to 60% of itself, and typically moves a centre by 0.1 eV, or by 0.3 for an early metal's d and 0.7 for a metal's p."}, "notes": ["Our DFT code projects the states on free atoms' orbitals, made orthogonal by Löwdin's method, and our own script averages over energy, so counts and shares are approximate.", "A shell's centre is the mean energy of the middle 80% of its filled states, over all its element's atoms, and its marks are the means around their 10% and 90% points. Its count includes its share of the bonds, so a formally empty shell has one too.", "What a shell has below the lowest energy that is counted, as in the 2s bands of N, O and F, is left out, so its count can be short.", "Energies are from the valence-band top, and states are counted down to −12 eV. A shell may have gaps between its marks, so its centre is a mean and needn't be a level. Weight in a distant band can pull a mark far out, and the centre too.", "The shares of the highest filled and the lowest empty state are means over any states that are degenerate with them. Those within 0.3 eV can differ, since a flatter band nearby can outweigh that state.", "The rest of the states lies in shells that aren't named, such as most elements' outer s, or in no orbital, as between the atoms. Most metals' empty p shells aren't projected on, so their neighbours' counts and shares take in part of that weight.", "The d shell of Yb is wide enough to take in part of the neighbours' states, so its weight in the filled states can be too high.", "These states are calculated without spin–orbit coupling, which would split Yb 4f.", "The remaining notes are on the crystal's structure and ground state.", "r²SCAN binds trivalent Yb too weakly, by about 0.6 eV for each Yb atom beyond its usual error, and divalent YbCl₂ by 0.4, in our tests against measurement. It also puts Yb's filled 4f levels too high, which narrows the gap of a compound of divalent Yb or closes it.", "Beside the open 4f shell of trivalent Ce, Eu or Yb, the gap in r²SCAN usually opens at the 4f levels, and was 4 to 8 times too narrow in our tests on five oxides.", "With spin–orbit coupling a gap in r²SCAN is usually too narrow, so it needn't be nearer the real one than the gap without.", "r²SCAN can choose the wrong magnetic order, or give one to a crystal that really has none."], "caution": "The crystal's structure or ground state is in some doubt; see the notes after the results.", "values": {"filled_shells": {"Yb 5d": {"electrons_per_atom": 1.1, "centre_eV": -3.21, "lower_mark_eV": -5.5, "upper_mark_eV": -1.0}, "Yb 4f": {"electrons_per_atom": 13.0, "centre_eV": -1.36, "lower_mark_eV": -2.4, "upper_mark_eV": -0.3}, "Al 3p": {"electrons_per_atom": 0.7, "centre_eV": -4.13, "lower_mark_eV": -5.7, "upper_mark_eV": -2.1}, "O 2p": {"electrons_per_atom": 5.1, "centre_eV": -2.52, "lower_mark_eV": -5.1, "upper_mark_eV": -0.7}}, "shares_within_0.3_eV_of_the_valence_band_top_percent": {"Yb 4f": 74, "O 2p": 23, "Yb 5d": 1, "the rest": 1}, "shares_within_0.3_eV_of_the_conduction_band_bottom_percent": {"Yb 4f": 91, "O 2p": 8, "Yb 5d": 1, "the rest": 1}, "shares_of_the_highest_filled_state_percent": {"Yb 4f": 52, "O 2p": 46, "Yb 5d": 1, "the rest": 1}, "shares_of_the_lowest_empty_state_percent": {"Yb 4f": 97, "O 2p": 2, "the rest": 1}, "other_spins_edge_below_the_valence_band_top_eV": 0.37, "other_spins_edge_above_the_conduction_band_bottom_eV": 5.69, "top_and_bottom_have_opposite_spins": false}, "structure": {"cell": {"a": 5.31, "b": 7.311, "c": 5.131}, "sites": [["Yb", "4c", 0.0567, 0.25, 0.4901], ["Al", "4a", 0, 0, 0], ["O", "4c", 0.474, 0.25, 0.5894], ["O", "8d", 0.1991, 0.5457, 0.6988]], "relaxed_in": "r²SCAN", "starting_structure": "a calculated one from the Materials Project"}, "ground_state": {"method": "r²SCAN", "program": "our DFT code", "energy_above_hull_meV_per_atom": 23, "magnetic_order": "ferromagnetic", "kind_of_order_is_decided_in_this_method": false}, "notes_on_the_results": {"notes": ["The remaining notes are on the crystal's structure and ground state.", "Learned potentials relaxed some other structures of this formula and put them higher, and DFT didn't calculate them, so one may still be lower.", "The magnetic order is undecided, since the lowest states are too close to rank with confidence.", "The gap depends on the order: in r²SCAN and on the same k-points, another state, with opposed spins and no net moment, has a gap that is 0.05 eV wider."]}, "run_times": {"this_property": ["Our DFT code, r²SCAN single point with density of states (20 atoms, 144 k-points, 968-point k-mesh for the density of states, spin-polarised): 88 s on 16 vCPUs (AMD EPYC)."]}}